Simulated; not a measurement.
{"formula": "CeHTe", "space_group": "P-6m2", "property": "electric field gradients and quadrupole couplings", "method": {"name": "r²SCAN", "program": "dft", "known_error": "In our tests on 74 crystals, none a known magnet or with a U, 83 quadrupole couplings lay typically 10% from the measured ones, but small ones can be far off, and in four salts with nearly degenerate d orbitals Fe's Mössbauer splittings were mostly 1.6 to 3 times too large."}, "notes": ["The gradients are for atoms at rest. Vzz is the tensor's principal value of largest size. A coupling is the size of eQVzz/h, for the isotope's tabulated quadrupole moment Q (Stone, IAEA, INDC(NDS)-0833, 2021).", "Spin–orbit coupling is left out, which can move the gradients at and beside Ce and Te. In our tests it moved some heavy elements' by next to nothing, and Bi's in Bi₂Se₃ by over half.", "The gradients are those of the magnetic state, whose order, uneven filling of the orbitals or slight distortion can give a site a gradient or an asymmetry that the structure's symmetry forbids. Where it makes a site's atoms differ, the largest is given. An NQR line leaves out the hyperfine field of that order, which would split it.", "Our tests had no ²H.", "The remaining notes are on the crystal's structure and ground state.", "r²SCAN leaves the 4f electron of trivalent Ce at the Fermi level, which can make an insulator a metal. A partly filled 4f shell has several states in r²SCAN, and a calculation can end in one that is up to 0.1 eV per atom above the lowest.", "Beside the open 4f shell of trivalent Ce, Eu or Yb, the gap in r²SCAN usually opens at the 4f levels, and was 4 to 8 times too narrow in our tests on five oxides.", "r²SCAN can choose the wrong magnetic order, or give one to a crystal that really has none."], "caution": "The crystal's structure or ground state is in some doubt; see the notes after the results.", "values": {"sites": {"Ce": {"Vzz_1e21_V_per_m2": null}, "H": {"Vzz_1e21_V_per_m2": -0.33, "asymmetry": 0.03, "Vzz_axis": "along c", "isotope": "2H", "quadrupole_coupling_size_MHz": 0.023, "highest_NQR_line_MHz": 0.017}, "Te": {"Vzz_1e21_V_per_m2": 6.46, "asymmetry": 0.06}}}, "structure": {"cell": {"a": 4.183, "c": 4.402}, "sites": [["Ce", "1a", 0, 0, 0], ["H", "1c", "1/3", "2/3", 0], ["Te", "1f", "2/3", "1/3", 0.5]], "relaxed_in": "r²SCAN", "starting_structure": "a calculated one from the Alexandria database"}, "ground_state": {"method": "r²SCAN", "program": "dft", "energy_above_hull_meV_per_atom": 0, "magnetic_order": "antiferromagnetic", "kind_of_order_is_decided_in_this_method": false}, "notes_on_the_results": {"notes": ["In 10²¹ V/m², Vzz comes out as +5.14 (asymmetry 0.05) at Ce. That isn't given as a value, since the f shell may be partly filled, and this calculation can't be relied on for which of its orbitals are filled.", "The remaining notes are on the crystal's structure and ground state.", "Learned potentials relaxed some other structures of this formula and put them higher, and DFT didn't calculate them, so one may still be lower.", "The magnetic order is undecided, since the states that were compared may fill their orbitals differently."]}, "run_times": {"this_property": ["r²SCAN single point with electric field gradients (12 atoms, 144 k-points, spin-polarised): 2.7 min on 4 vCPUs (Intel Xeon)."]}}